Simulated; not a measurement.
{"formula": "Sn4SeS3", "space_group": "Pm", "property": "Raman spectrum", "method": {"name": "harmonic modes at Γ, from force constants by displacements in r²SCAN+rVV10, and Born charges and Raman tensors by perturbation theory in r²SCAN, with Placzek's formula for a powder's areas at 532 nm and 300 K, off resonance", "program": "The DFT code, with our own scripts for the modes, their symmetries and their areas", "known_error": "In our tests on 40 insulators, half of 110 measured Raman lines were met within 1.4%, and nine in ten within 7%; the line of largest area was the one that is measured strongest in 8 of 10 crystals (whose spectra we took from memory), and no efficiency was set against a measured one."}, "notes": ["Strongest means of largest area. Widths aren't calculated, and a narrow line may stand taller.", "Only a few kinds of bond are examined in naming a mode's motion, so it may also stretch others.", "Stability away from Γ wasn't calculated.", "The values leave out spin–orbit coupling."], "caution": "Some of these results are doubtful; see the notes after them.", "structure": {"cell": {"a": 4.498, "b": 3.996, "c": 11.243, "beta": 90.02}, "sites": [["Sn", "1a", 0, 0, 0], ["Sn", "1a", 0.2268, 0, 0.5114], ["Sn", "1b", 0.4645, 0.5, 0.2675], ["Sn", "1b", 0.7296, 0.5, 0.7713], ["Se", "1a", 0.8785, 0, 0.2418], ["S", "1a", 0.3499, 0, 0.7413], ["S", "1b", 0.3758, 0.5, 0.0357], ["S", "1b", 0.8476, 0.5, 0.543]], "relaxed_in": "r²SCAN+rVV10", "starting_structure": "a calculated one from the Open Quantum Materials Database"}, "values": {"lines_allowed_by_symmetry": 21, "strongest_line_cm-1": 145, "strongest_line_percent_of_area": 17, "strongest_line_efficiency_1e-9_per_cm_per_sr": 16000, "total_efficiency_1e-9_per_cm_per_sr": 95000, "lines": [{"frequency_cm-1": 40, "symmetry": "A′", "area_percent_of_strongest": null, "kinetic_energy_and_motion": "Sn 81%"}, {"frequency_cm-1": 45, "symmetry": "A″", "area_percent_of_strongest": null, "kinetic_energy_and_motion": "Sn 76%"}, {"frequency_cm-1": 57, "symmetry": "A′", "area_percent_of_strongest": 8, "kinetic_energy_and_motion": "Sn 78%"}, {"frequency_cm-1": 58, "symmetry": "A″", "area_percent_of_strongest": 2, "kinetic_energy_and_motion": "Sn 90%"}, {"frequency_cm-1": 69, "symmetry": "A″", "area_percent_of_strongest": 62, "kinetic_energy_and_motion": "Sn 93%"}, {"frequency_cm-1": 70, "symmetry": "A′", "area_percent_of_strongest": 7, "kinetic_energy_and_motion": "Sn 83%"}, {"frequency_cm-1": 84, "symmetry": "A′", "area_percent_of_strongest": 49, "kinetic_energy_and_motion": "Sn 75%, Se 16%"}, {"frequency_cm-1": 90, "symmetry": "A′", "area_percent_of_strongest": 10, "kinetic_energy_and_motion": "Sn 86%"}, {"frequency_cm-1": 97, "symmetry": "A′", "area_percent_of_strongest": 18, "kinetic_energy_and_motion": "Sn 84%, S 15%"}, {"frequency_cm-1": 133, "symmetry": "A″", "area_percent_of_strongest": 69, "kinetic_energy_and_motion": "Se 64%, Sn 33%; stretches Sn–Se"}, {"frequency_cm-1": 145, "symmetry": "A′", "area_percent_of_strongest": 100, "kinetic_energy_and_motion": "Se 56%, Sn 38%; stretches Sn–Se"}, {"frequency_cm-1": 155, "symmetry": "A′", "area_percent_of_strongest": 65, "kinetic_energy_and_motion": "Se 62%, Sn 36%; stretches Sn–Se"}, {"frequency_cm-1": 174, "symmetry": "A″", "area_percent_of_strongest": 30, "kinetic_energy_and_motion": "S 80%, Sn 19%; stretches Sn–S"}, {"frequency_cm-1": 194, "symmetry": "A″", "area_percent_of_strongest": 22, "kinetic_energy_and_motion": "S 88%; stretches Sn–S"}, {"frequency_cm-1": 198, "symmetry": "A′", "area_percent_of_strongest": 53, "kinetic_energy_and_motion": "S 73%, Sn 24%; stretches Sn–S"}, {"frequency_cm-1": 206, "symmetry": "A′", "area_percent_of_strongest": 64, "kinetic_energy_and_motion": "S 79%, Sn 18%; stretches Sn–S"}, {"frequency_cm-1": 209, "symmetry": "A″", "area_percent_of_strongest": 8, "kinetic_energy_and_motion": "S 93%; stretches Sn–S"}, {"frequency_cm-1": 226, "symmetry": "A′", "area_percent_of_strongest": 18, "kinetic_energy_and_motion": "S 84%; stretches Sn–S"}, {"frequency_cm-1": 233, "symmetry": "A′", "area_percent_of_strongest": 8, "kinetic_energy_and_motion": "S 89%; stretches Sn–S"}, {"frequency_cm-1": 234, "symmetry": "A′", "area_percent_of_strongest": 4, "kinetic_energy_and_motion": "S 92%; stretches Sn–S"}, {"frequency_cm-1": 280, "symmetry": "A′", "area_percent_of_strongest": 1, "kinetic_energy_and_motion": "S 81%, Sn 17%; stretches Sn–S"}], "optical_modes_by_where_symmetry_allows_them": {"Raman and infrared": "14A′ + 7A″"}, "mean_electronic_permittivity": 13.14}, "ground_state": {"method": "r²SCAN+rVV10", "program": "dft", "energy_above_hull_meV_per_atom": 4, "magnetic_order": "none"}, "notes_on_the_results": {"notes": ["Its lines under 50 cm⁻¹ aren't counted among the strongest, in the shares or in the efficiencies. They lie close to the laser's own line, and their areas go nearly as the inverse square of an unsure frequency. As calculated, and in percent of the strongest line above 50 cm⁻¹, those areas are 60 at 40 and 29 at 45 cm⁻¹.", "The line at 133 cm⁻¹ is 69% as strong as the strongest, so the calculation's error could make them change places.", "In the vibration at 145 cm⁻¹, with the largest move of an atom taken as 0.1 Å, the first-order changes of length include −0.04 to +0.04 Å for Sn–S (2.62 to 2.65 Å long, and changing most at 2.64) and 0.00 to +0.16 Å for Sn–Se (2.75 to 2.77 Å long, and changing most at 2.77).", "For the three strongest lines above 50 cm⁻¹, the sites with at least 15% of the kinetic energy are: Se (56%) and Sn1 (36%) in the A′ line at 145 cm⁻¹; Se (64%) and Sn3 (31%) in the A″ line at 133 cm⁻¹; Se (62%) and Sn3 (34%) in the A′ line at 155 cm⁻¹. An element's sites are numbered in the structure's order.", "With a least direct gap of only 1.23 eV in r²SCAN+rVV10, the Raman strengths are rough, and in our test a gap of 1.2 eV gave ZnO the wrong strongest line. They grow fast as a gap narrows, so any error in the gap shows in them, and a laser of 2.33 eV that is near the real gap, or above it, gives other strengths, by resonance.", "Polar modes are given at their transverse frequencies, with only the Raman area that is scattered within about 15 cm⁻¹ of those. Their longitudinal and oblique waves scatter at other frequencies, up to 293 cm⁻¹, and are left out of the lines, the total and the shares.", "The remaining notes are on the crystal's structure and ground state.", "At its size, the gap in r²SCAN+rVV10 is typically 20 to 40% too narrow, by our tests, and can be under half the real one."]}, "run_times": {"this_property": ["r²SCAN+rVV10 finite-difference Γ-point phonons with their ground state (8 atoms, 100 k-points): 72 s on 16 vCPUs (AMD EPYC).", "r²SCAN DFPT permittivity and Born charges with their ground state (8 atoms, 100 k-points, 440-point k-mesh for the density and further k-points of its own for the field's response): 1.9 min on 16 vCPUs (AMD EPYC).", "r²SCAN DFPT Raman tensors and χ⁽²⁾ with their ground state (8 atoms, 60 k-points, 1,344-point k-mesh for the density and further k-points of its own for the field's response): 44 min on 16 vCPUs (Intel Xeon).", "Together these used 13 vCPU-hours."]}}